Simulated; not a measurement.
{"formula": "GdTaO4", "space_group": "P2/c", "property": "core-level binding energy in X-ray photoemission", "of": {"line": "O 1s"}, "method": {"name": "HSE06 without the valence electrons' spin–orbit coupling, with a core electron taken out of one atom in a supercell of 48 atoms, and the valence electrons relaxed (ΔSCF)", "program": "dft", "known_error": "In our tests without moments, this calculation in HSE06 missed 25 measured lines of B to Ti by 0.45 eV on average, mostly on the low side."}, "notes": ["The spins were started in the crystal's antiferromagnetic order.", "The hole leaves the supercell charged. The DFT code adds 0.50 eV for its periodic images, with the electrons' permittivity of 4.7 to 5.2 that it gives in PBEsol.", "Counted from the valence band's top, an energy tells as much of that top as of the atom's charge, and a spectrum that is counted from the Fermi level would lie higher.", "The sites of O are numbered as the structure lists them, and a value without a site is the mean over its atoms.", "The energies are the calculation's own, with no measured line to set their scale. In the supercell, the DFT code's search for a lower state of the electrons was off. Satellites, vibrations and surfaces are left out.", "The remaining notes are on the crystal's structure and ground state.", "In a wide-gap oxide of Ti, V, Nb, Ta, Mo or W, the gap in r²SCAN is typically 0 to 15% below the measured edge of absorption, by our tests.", "r²SCAN can choose the wrong magnetic order, or give one to a crystal that really has none."], "values": {"binding_energy_from_the_valence_band_top_eV": 526.4, "binding_energy_from_the_valence_band_top_by_site_eV": {"O1": 526.22, "O2": 526.59}, "counted_from": "the valence band's top"}, "structure": {"cell": {"a": 5.167, "b": 5.515, "c": 5.356, "beta": 96.67}, "sites": [["Gd", "2e", 0, 0.2342, 0.25], ["Ta", "2f", 0.5, 0.6913, 0.25], ["O", "4g", 0.2535, 0.0877, 0.604], ["O", "4g", 0.2713, 0.437, 0.9921]], "relaxed_in": "r²SCAN", "starting_structure": "a calculated one from the Materials Project"}, "ground_state": {"method": "r²SCAN", "program": "dft", "energy_above_hull_meV_per_atom": 0, "magnetic_order": "antiferromagnetic"}, "notes_on_the_results": {"notes": ["The same calculation in plain r²SCAN gives a mean of 527.82 eV. Part of that difference is the core's own, and alike in all of the element's crystals."]}, "run_times": {"this_property": ["HSE06 single point (12 atoms, 32 k-points, spin-polarised): 36 s on 16 vCPUs (AMD EPYC).", "PBEsol DFPT permittivity and Born charges with their ground state (12 atoms, 60 k-points, 96-point k-mesh for the field's response in a reduced basis, 192-point k-mesh for the sum of the electric susceptibility, spin-polarised): 73 s on 16 vCPUs (AMD EPYC).", "pydefect, image-charge correction: 1 s on 4 vCPUs (Intel Xeon).", "HSE06 ΔSCF core-level binding energy from a ground state and a core-hole run, 2 runs (48 atoms, 2×2×2 k-mesh, spin-polarised): 8.8 to 12 min each on 32 vCPUs.", "r²SCAN single point (12 atoms, 32 k-points, spin-polarised): 12 s on 4 vCPUs (AMD EPYC).", "r²SCAN ΔSCF core-level binding energy from a ground state and a core-hole run, 2 runs (48 atoms, 2×2×2 k-mesh, spin-polarised): 50 to 91 s each on 16 vCPUs (AMD EPYC).", "Together these used 12 vCPU-hours."]}}